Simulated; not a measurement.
{"formula": "Ga2O3", "crystal": "β-Ga2O3", "space_group": "C2/m", "property": "how much a point defect lowers the lattice thermal conductivity", "of": {"defect": "Na on Ga's site", "site": "4i (0.3412, 0, 0.1853)", "charge": 0, "unpaired_electrons": 0, "guest's_distance_from_that_site_in_r²SCAN_Å": 0.2, "masses_amu": {"Na": 23.0, "Ga": 69.7}, "1e20_per_cm3_as_percent_of_the_atoms": 0.11}, "series": ["Defects on Ga's site in β-Ga2O3, at a charge of 0, as scatterers of heat", "Na on Ga's site in β-Ga2O3, at each charge, as a scatterer of heat", "Na on Ga's site in different crystals, at a charge of 0, as a scatterer of heat"], "method": {"programs": "VASP 6.6.1 for the forces, phono3py 4.13 for three-phonon scattering and the Boltzmann equation, FourPhonon 1.3 for four-phonon scattering, and our own scripts for the sum over the three lowest branches, isotope scattering (by Tamura's formula), relaxations, force constants and T-matrix", "steps": ["The defect's spin and starting structure were taken from a separate search of ours in VASP, among several structures. ", "It was relaxed in r²SCAN in supercells of 90 and 160 sites, and from r²SCAN's structure in HSE06 and in PBEsol in 90, each at that method's own lattice constants. Its distances and stretching constants are given for the large supercell in r²SCAN, and for the small one in the other two.", "In each of those, force constants were calculated for the guest and its first neighbours, and for any far-moved or spin-bearing atoms and their neighbours, by moves of ±0.02 Å, with symmetry used for equivalent atoms. In r²SCAN's small supercell that was done for the nearest 16 atoms, out to about the second neighbours, and every method takes the outer ones' part from there. HSE06 and PBEsol take the change from the small supercell to the large one from r²SCAN. Further out, to about 9 Å, the change in the force constants comes from the defect's strain and the pure crystal's third-order constants.", "Each phonon's rate of scattering is the T-matrix's, which holds to all orders for one defect in an endless crystal (after Mingo and others, 2010). It's averaged over the defect's orientations, multiplied by the concentration, and added to the phonon's other rates. A rate that is given for a frequency is a weighted mean over the phonons within about 12% of it, each scaled to it as the fourth power (or within about 20% and as the square, for the pure crystal's). So near a sharp resonance it can be far from the rate at that very frequency. Mass and bonds interfere, so their separate parts don't add up to the whole. A resonance here is a frequency at which one scattering channel's phase shift rises through an odd multiple of π/2, where that channel scatters as strongly as it can. It may be sharp or very broad, and is counted only if the shift goes on by at least 0.1π before it falls back. The shifts are found with the crystal's spectrum smoothed over about 0.2% of its highest frequency, so a resonance that needs a sharper feature of that spectrum, such as a flat band's edge, isn't counted. In 200 tests on coarser grids of frequencies and wavevectors, 96% gave the same result within 3%. In the others the lowest resonance moved by up to 60%, or was found on only one grid.", "The pure crystal was relaxed in each method, at 0 K and with no thermal expansion. HSE06's was relaxed in r²SCAN with the hybrid's change in the forces and stress added, as found in a supercell of 90 atoms.", "Its harmonic force constants come from moving each atom by ±0.02 Å, in r²SCAN in a supercell of 160 atoms. HSE06's and PBEsol's are those, plus the method's own difference from r²SCAN in 90 atoms. Each supercell has one k-point, away from Γ, and a cutoff of 420 eV. The dipoles' long-range part has VASP's Born charges in PBEsol, and the electronic permittivity in r²SCAN from our DFT code. It's multiplied by 1.05 in HSE06 and 0.91 in PBEsol, as fitted to their distant force constants.", "Its third- and fourth-order constants were fitted to the forces in small, randomly shaken supercells, in r²SCAN and in PBEsol. HSE06 has no fit of its own. It takes r²SCAN's, with the third order multiplied by 0.99, the ratio of the two methods' cubic forces in one shaken supercell.", "The conductivity is the lattice's alone, with three-phonon, four-phonon and natural isotope scattering, and is a mean over directions unless one is named. Relaxation times were summed over a mesh of 2,990 wavevectors, except in the three lowest branches, which our own script summed over 6,000 distinct ones that crowd towards Γ. There the three- and four-phonon rates are interpolated, with the three-phonon ones near Γ calculated on meshes two and four times as fine. For longer waves than were calculated, both are taken to fall as the square of the frequency. What the full solution of the Boltzmann equation adds to the relaxation times' result was taken from a mesh of 126 wavevectors, and the tunnelling between branches was added."], "known_error": "This method missed our pass mark against measurements at 300 K. For 11 impurities that give few free carriers, r²SCAN's added thermal resistivity is typically off by a factor of 1.6, either way, where the mark was 1.5. The worst three are off by 2.5 to 3, and the conductivity itself typically by 22%. Of 21 pairs of their samples that differ clearly, 15 are in the right order. A twelfth impurity gave no result. No oxide is in that check. The change in the force constants is cut off beyond the nearest atoms, in every method alike. Against r²SCAN's own forces for a frozen sound wave, on ten dopants, that put the bonds' part of the scattering off by about 10% in the middle of the acoustic band, and by a typical factor of 1.5 (2.7 at worst) at the lowest frequencies tested, either way. Against published calculations of 12 defects, r²SCAN's added resistivity is within 40% for nine. For three shallow dopants it's about two to four times smaller than theirs, which we haven't explained."}, "structure": {"host": {"sites_in_r²SCAN": [["Ga", "4i", 0.0907, 0.0, 0.295], ["Ga", "4i", 0.3412, 0.0, 0.1853], ["O", "4i", 0.1647, 0.0, 0.6094], ["O", "4i", 0.1733, 0.0, 0.0629], ["O", "4i", 0.4963, 0.0, 0.7561]], "starting_structure": "a measured one from the Crystallography Open Database"}, "the_guest's_place_in_r²SCAN_as_fractions_of_the_cell": [0.349, 0.031, 0.163], "nearby_atoms_in_r²SCAN_in_Å_from_the_guest_with_x_along_a_and_y_in_the_plane_of_a_and_b": [["Na", 0.0, 0.0, 0.0], ["O", 1.98, -0.09, 0.53], ["O", -1.84, -1.03, 0.39], ["O", -0.02, 1.62, -1.43], ["O", -0.7, 1.64, 1.33], ["O", -0.78, -1.7, 1.22], ["O", 0.01, -1.82, -1.4], ["Ga", -0.13, 2.95, 0.12], ["Ga", -0.1, -3.21, -0.02], ["Ga", -1.78, 1.6, -2.15], ["Ga", -1.79, -1.8, -2.05], ["Ga", 1.4, 1.44, -2.6], ["Ga", 2.85, 1.45, 0.77], ["O", 2.36, -0.1, -2.29], ["Ga", 2.85, -1.61, 0.77], ["Ga", -0.07, 1.51, 3.01], ["Ga", 1.4, -1.64, -2.6], ["O", -1.54, -0.11, -3.02], ["O", 0.94, -0.05, 3.27]]}, "notes": {"on all the methods": ["These values are for this defect alone, spread at random, with no clusters or precipitates. The higher concentrations may be far more than the crystal can dissolve.", "Spin–orbit coupling is left out.", "In r²SCAN, the added resistivity at 1e20 per cm³ changes by 3.8% without the finest mesh of wavevectors, by relaxation times, and by 0.67% if the second neighbours' own force constants come from the strain alone.", "One of the pure crystal's shear moduli can be found from its long waves in two ways, which elasticity requires to agree. As speeds of sound, they differ by 8% in r²SCAN, probably from errors in the supercell's most distant force constants. ", "The pure crystal's own force constants and scattering rates were calculated once beforehand, in 1,291 core-hours, which the runs below leave out."], "on r²SCAN": ["An atom beside the defect is held so loosely that it would move by 0.35 Å (root mean square) along its softest direction at 300 K, against 0.09 Å in the pure crystal. Harmonic force constants describe that poorly, so these values are rough."], "on HSE06": ["An atom beside the defect is held so loosely that it would move by 0.20 Å (root mean square) along its softest direction at 300 K, against 0.09 Å in the pure crystal. Harmonic force constants describe that poorly, so these values are rough."]}, "run_times": ["r²SCAN relaxation in VASP, 4 runs (90 atoms): 799 to 2,981 s each on 16 vCPUs (AMD EPYC, Intel Xeon).", "r²SCAN force constants in VASP, 8 runs (90 atoms): 1,865 to 4,219 s each on 16 vCPUs (AMD EPYC, Intel Xeon).", "the change in the force constants, and the supercell's stability, 4 runs: 2 to 3 s each on 4 vCPUs (AMD EPYC, Intel Xeon).", "r²SCAN relaxation in VASP, 2 runs (160 atoms): 1,293 to 6,933 s each on 32 vCPUs (AMD EPYC, Intel Xeon).", "r²SCAN force constants in VASP, 10 runs (160 atoms): 1,622 to 5,306 s each on 32 vCPUs (AMD EPYC, Intel Xeon).", "the T-matrix, and the Boltzmann equation in phono3py, 2 runs: 122 to 146 s each on 16 vCPUs (AMD EPYC, Intel Xeon).", "the scattering's phase shifts, for any resonances, 2 runs: 65 to 70 s each on 16 vCPUs (Intel Xeon).", "HSE06 relaxation in VASP, 2 runs (90 atoms): 1,589 to 2,386 s each on 32 vCPUs (Intel Xeon).", "HSE06 force constants in VASP, 12 runs (90 atoms): 2,020 to 5,535 s each on 32 vCPUs (AMD EPYC, Intel Xeon).", "PBEsol relaxation in VASP (90 atoms): 734 s on 16 vCPUs (Intel Xeon).", "PBEsol force constants in VASP, 2 runs (90 atoms): 1,739 to 2,912 s each on 16 vCPUs (AMD EPYC, Intel Xeon).", "the T-matrix, and the Boltzmann equation in phono3py, with no result: 28 s on 16 vCPUs (AMD EPYC)."]}